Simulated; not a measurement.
{"formula": "ZnGa2S4", "space_group": "I-4", "property": "Bader charges", "method": {"name": "r²SCAN, with Bader's analysis of the density", "program": "our DFT code", "known_error": "In our tests on over 100 crystals, our DFT code's and VASP's mean charges of an element differed by 0.01 e in the median, and by about 0.3 e at most, in perchlorates, where our DFT code's match a calculation with all the electrons."}, "notes": ["A Bader charge is not an oxidation state: in a salt it's usually smaller, and in an alloy it also counts how the atoms share the space.", "Our own script averages the atoms' charges, and gives any maximum of the density on a bond between two like atoms of a non-metal or metalloid to those atoms.", "The remaining notes are on the crystal's structure and ground state.", "The gap in r²SCAN is typically 20 to 30% too narrow, by our tests."], "structure": {"cell": {"a": 5.312, "c": 10.394}, "sites": [["Zn", "2a", 0, 0, 0], ["Ga", "2b", 0, 0, 0.5], ["Ga", "2c", 0, 0.5, 0.25], ["S", "8g", 0.241, 0.2503, 0.6301]], "relaxed_in": "r²SCAN", "starting_structure": "a calculated one from the Materials Project"}, "values": {"mean_charges_e": {"Zn": 0.96, "Ga": 1.32, "S": -0.9}, "mean_basin_volumes_Å3": {"Zn": 13.2, "Ga": 12.4, "S": 27.1}}, "ground_state": {"method": "r²SCAN", "program": "our DFT code", "energy_above_hull_meV_per_atom": 0, "magnetic_order": "none"}, "run_times": {"this_property": ["Our DFT code, r²SCAN single point with Bader charges (7 atoms, 245 k-points): 7 s on 4 vCPUs (AMD EPYC)."]}}